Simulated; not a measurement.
{"formula": "NaLuAs2O7", "space_group": "C2", "property": "band gap", "method": {"name": "HSE06, without phonons or spin–orbit coupling, but for the values that name the coupling", "program": "dft", "known_error": "In our tests on crystals other than halides to which it gave 4 to 6 eV, HSE06 missed 14 measured band gaps by 0.4 eV on average, nearly always too narrow, and 28 edges of absorption by as much, either way."}, "notes": ["The change that spin–orbit coupling makes to the gap is from HSE06 made self-consistent with it.", "Coordinates of k are in the reciprocal axes of the conventional cell."], "structure": {"cell": {"a": 7.07, "b": 9.025, "c": 4.923, "beta": 102.11}, "sites": [["Na", "2a", 0, 0, 0], ["Lu", "2a", 0, 0.6154, 0], ["As", "4c", 0.213, 0.2869, 0.4144], ["O", "2b", 0, 0.2188, 0.5], ["O", "4c", 0.1268, 0.7981, 0.2852], ["O", "4c", 0.1761, 0.4493, 0.2528], ["O", "4c", 0.2444, 0.6507, 0.7949]], "relaxed_in": "r²SCAN", "starting_structure": "a calculated one from the Open Quantum Materials Database"}, "values": {"band_gap_eV": 5.68, "gap_type": "indirect", "valence_top_at": "zone-boundary point k = (0, 0, 0.5)", "conduction_bottom_at": "Γ", "least_direct_gap_eV": 5.73, "least_direct_gap_at": "Γ", "band_gap_with_spin_orbit_eV": 5.68, "least_direct_gap_with_spin_orbit_eV": 5.73}, "ground_state": {"method": "r²SCAN", "program": "dft", "energy_above_hull_meV_per_atom": 5, "band_gap_eV": 4.39, "magnetic_order": "none"}, "run_times": {"this_property": ["HSE06 single point with band energies (11 atoms, 36 k-points, bands at 4 k-points): 23 s on 16 vCPUs (Intel Xeon).", "r²SCAN+SOC single point with band energies (11 atoms, 48 k-points, with a search for the band edges over many further k-points): 20 s on 16 vCPUs (Intel Xeon).", "HSE06+SOC single point with band energies (11 atoms, 36 k-points, bands at 1 k-point): 2.1 min on 16 vCPUs (Intel Xeon).", "Together these used 45 vCPU-minutes."]}}